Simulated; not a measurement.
{"material": "amorphous SiO₂/largely crystalline HfO₂ with an oxide layer of 75% Ce and 25% Dy", "family": "dipole layers between amorphous silica and largely crystalline hafnia", "design": {"dopant": "Ce", "codopant": "Dy", "share": 25}, "added_cations_1e14_per_cm2": {"Ce": 5.44, "Dy": 1.81}, "method": "Learned potentials made this structure. NEP89 quenched the two films, and PET-MAD relaxed them, and then, with every mass set to 25 u, melted the middle of the stack at 5000 K, held it at 3200 K for 4.5 ps, cooled it to 1400 K in 9 ps and then to 100 K, and relaxed it. r²SCAN in our DFT code at 500 eV (PAW, Γ point, dipole correction) then relaxed it for up to 12 steps, towards 0.12 eV/Å. Atoms tagged 0 stayed where the potentials put them, and those tagged 2 moved as one body. The undoped stacks' and crystalline oxides' values were calculated beforehand in our DFT code, with the same PAW files. A threshold shift is the vacuum step of a blank, which is the same stack with a layer of HfO₂, less this stack's. The learned potential is poor for open 4f shells, so it melted Y in place of Dy, and only the DFT relaxation tells the two apart. There Dy is trivalent, with its 4f electrons held in the core, so their levels are left out of the gap.", "check_against_measurements": "This method missed its check: for six elements, differences between mean shifts were 0.32 V off, where 0.25 was allowed and predicting no change gives 0.44. That supports a large change's direction, and not its size. The other quantities are unchecked. No measured shift was compared for Ce. Measured with Dy alone, in other stacks: about −0.25 V from a 1 nm cap, of which an unknown share reached the interface (Van Elshocht et al., Journal of Vacuum Science and Technology B 27, 209, 2009).", "limits": "There is no silicon channel, gate metal or fixed charge, and the layer was put at the interface by hand. The potentials have no explicit long-range electrostatics. PET-MAD's energies favour large dipoles more than r²SCAN's do, so it probably exaggerates differences between layers. The slab's free faces can set its gap. The melt's height is fixed by an assumed volume for each oxide, which the added thickness mostly repeats.", "note": "This is one small glass. Its step scatters from glass to glass by 0.6 to 1.2 V, depending on the layer, so only the mean of many is a prediction. A state's shares are as our DFT code divides it among the atoms, and another division would give other shares.", "caution": "Some of these results are doubtful; see the notes after them.", "zero_of_the_shifts": "The blank only adds HfO₂ to HfO₂, which should shift nothing, yet its vacuum step lies 0.26 ± 0.05 V from that of the stack with no layer, for an unknown cause. So the zero of these shifts is unsure by about that much, and those from the blank were mostly more negative than the measured ones.", "threshold_shift_of_all_cells_V": {"mean": -0.391, "standard_error": 0.057, "cells": 126, "mean_from_the_stack_with_no_layer": -0.13}, "r2SCAN": {"vacuum_step_hafnia_less_silica_eV": -1.506, "slab_gap_eV": 0.946, "highest_filled_state_shares": {"Si": 0.01, "O": 0.93, "Hf": 0.04, "Ce": 0.01, "Dy": 0.0}, "lowest_empty_state_shares": {"Si": 0.0, "O": 0.04, "Hf": 0.0, "Ce": 0.96, "Dy": 0.0}, "threshold_shift_V": -0.636, "largest_force_left_eV_per_angstrom": 0.109, "dopants": {"Ce": {"effective_coordination_number": 4.63, "oxygen_bond_angstrom": 2.21, "share_of_its_oxygens_on_Si": 0.48, "share_of_its_oxygens_on_Hf": 0.48}, "Dy": {"effective_coordination_number": 5.03, "oxygen_bond_angstrom": 2.256, "share_of_its_oxygens_on_Si": 0.7, "share_of_its_oxygens_on_Hf": 0.2}}, "Si_O_Si_bridges": 39, "oxygens_on_one_Si": 18, "O_O_bonds": 0}, "structure_from_the_learned_potentials": {"cell_angstrom": [10.5, 10.5, 30.0], "elements": "Si Si O O O Si O Si Si O O Si O O Si O O O O O O Si O O Si Si Si Si O O O Si O O O O Si O Si O O O O O Si O O O Si O O Si O Si O O Si O O O Si O Si O O O O O Si O Si O Hf O Hf O O O O O O O O O Hf Hf Hf Hf O O O O O O O Hf Hf Hf O O O O O Hf Hf O O O O Hf O Hf O O O Hf O Hf Hf O Hf O O Hf O O O O Hf Hf Hf O Hf O O O O O Hf O Hf O O O O O O Ce O Ce O O Ce O Ce O O O O Dy Dy O O Ce O O Ce", "tags": "11010011101110000100101101000010011000100000001101111100010111110011101111111111112121212122211211222122222122221212212212121221212111212111122211111111111111111111111", "positions_angstrom": [[7.681, 6.323, 12.59], [5.674, 7.514, 9.744], [6.332, 1.3, 5.45], [9.113, 0.959, 12.934], [5.314, 8.679, 8.657], [4.929, 1.329, 6.304], [6.844, 10.051, 13.092], [7.845, 2.922, 10.492], [3.369, 0.574, 11.494], [9.841, 3.925, 7.177], [6.213, 2.88, 10.567], [7.31, 6.926, 17.307], [1.356, 6.324, 12.886], [1.359, 10.039, 5.697], [8.41, 9.022, 7.644], [3.289, 8.158, 5.877], [5.456, 6.79, 6.673], [8.604, 3.552, 11.76], [3.045, 9.826, 7.89], [9.927, 9.384, 7.215], [4.486, 6.494, 10.25], [8.284, 3.799, 7.639], [2.722, 1.969, 10.802], [5.864, 7.151, 16.595], [10.483, 0.13, 6.342], [9.624, 8.397, 15.754], [7.74, 1.018, 6.224], [6.879, 6.454, 7.368], [4.402, 2.863, 6.384], [0.426, 1.409, 7.212], [0.908, 3.628, 11.815], [3.821, 6.833, 6.656], [3.861, 0.31, 5.613], [4.949, 1.17, 15.172], [0.379, 1.105, 10.993], [8.003, 7.577, 7.039], [0.567, 2.962, 7.603], [3.082, 6.84, 8.134], [1.166, 2.497, 10.711], [7.867, 2.301, 7.211], [8.279, 9.181, 9.236], [9.19, 0.723, 5.471], [6.716, 6.516, 8.987], [3.444, 5.372, 6.03], [4.472, 10.071, 8.663], [1.948, 3.514, 7.029], [9.367, 9.492, 11.429], [4.519, 1.251, 12.478], [2.856, 9.693, 6.259], [8.74, 9.245, 14.65], [8.356, 1.364, 10.373], [3.329, 5.782, 9.302], [6.21, 8.343, 11.017], [9.422, 0.604, 11.346], [8.104, 3.951, 9.23], [0.556, 2.949, 9.221], [3.469, 4.04, 6.979], [4.182, 10.416, 10.216], [7.447, 10.14, 7.006], [6.959, 7.535, 13.404], [8.177, 0.05, 13.926], [4.661, 8.686, 13.242], [4.815, 2.099, 13.859], [0.507, 8.025, 15.069], [3.98, 4.497, 8.484], [5.157, 0.792, 7.837], [2.158, 5.336, 10.223], [10.422, 7.484, 9.842], [6.111, 8.659, 12.582], [7.414, 4.981, 6.943], [9.158, 8.266, 10.373], [8.552, 6.998, 11.352], [6.02, 9.585, 19.242], [8.66, 5.501, 13.548], [7.444, 1.573, 20.461], [2.42, 5.505, 20.287], [3.617, 8.7, 15.69], [7.397, 5.568, 18.25], [3.682, 3.309, 13.723], [7.522, 7.948, 18.664], [6.156, 2.992, 13.5], [0.463, 7.789, 19.087], [2.398, 9.606, 24.541], [6.017, 7.991, 20.863], [2.396, 2.922, 23.016], [2.369, 4.325, 18.567], [5.895, 8.171, 23.022], [9.425, 9.09, 19.006], [4.146, 6.768, 22.536], [5.875, 2.878, 20.876], [9.398, 9.602, 24.546], [7.646, 9.29, 22.729], [2.395, 1.546, 24.488], [9.205, 7.95, 20.862], [0.161, 3.657, 14.627], [4.148, 0.257, 24.113], [2.186, 8.972, 19.135], [7.615, 6.589, 20.425], [2.396, 6.797, 24.491], [0.646, 9.29, 22.726], [0.649, 6.769, 22.535], [8.002, 10.445, 19.466], [0.646, 4.04, 22.723], [5.896, 2.923, 23.016], [7.647, 0.256, 24.114], [2.394, 4.355, 24.542], [7.645, 6.77, 22.535], [9.433, 2.31, 20.74], [4.145, 1.519, 22.532], [7.647, 5.506, 24.115], [0.649, 1.518, 22.53], [9.397, 2.922, 23.016], [0.518, 5.289, 18.56], [5.898, 4.351, 24.545], [2.787, 0.359, 19.703], [4.146, 5.506, 24.117], [7.648, 1.518, 22.531], [3.71, 6.65, 16.647], [0.647, 5.506, 24.114], [9.397, 6.793, 24.489], [0.848, 1.588, 20.308], [4.147, 4.04, 22.728], [2.412, 7.985, 20.866], [9.397, 8.172, 23.02], [7.497, 2.913, 18.899], [4.15, 9.292, 22.724], [9.396, 1.542, 24.484], [2.601, 4.862, 16.666], [2.398, 8.173, 23.019], [4.218, 1.564, 20.378], [0.647, 0.257, 24.112], [5.883, 5.504, 20.521], [4.207, 6.794, 20.332], [2.444, 7.66, 17.664], [5.896, 9.6, 24.55], [9.718, 9.326, 17.085], [9.397, 4.353, 24.543], [2.424, 2.618, 20.989], [5.724, 4.132, 18.976], [3.963, 3.153, 19.057], [0.52, 6.347, 20.395], [5.898, 1.54, 24.483], [7.647, 4.04, 22.726], [5.894, 6.792, 24.491], [8.593, 3.338, 16.466], [6.37, 9.901, 17.137], [4.286, 8.527, 19.141], [1.954, 4.721, 14.234], [0.406, 10.276, 19.583], [6.646, 1.841, 16.832], [9.224, 5.336, 20.392], [6.441, 5.452, 11.986], [8.732, 3.35, 14.003], [2.474, 10.04, 12.315], [9.391, 3.967, 18.281], [3.295, 6.365, 14.666], [5.716, 3.593, 17.007], [7.803, 1.177, 15.007], [4.322, 5.708, 18.514], [0.237, 5.668, 11.155], [2.314, 8.24, 13.733], [5.554, 1.107, 18.748], [8.584, 7.161, 16.321], [4.996, 4.002, 11.731], [5.813, 0.212, 20.926], [0.953, 2.758, 18.68], [5.458, 9.317, 15.365]]}, "structure_after_r2SCAN": {"cell_angstrom": [10.5, 10.5, 30.0], "elements": "Si Si O O O Si O Si Si O O Si O O Si O O O O O O Si O O Si Si Si Si O O O Si O O O O Si O Si O O O O O Si O O O Si O O Si O Si O O Si O O O Si O Si O O O O O Si O Si O Hf O Hf O O O O O O O O O Hf Hf Hf Hf O O O O O O O Hf Hf Hf O O O O O Hf Hf O O O O Hf O Hf O O O Hf O Hf Hf O Hf O O Hf O O O O Hf Hf Hf O Hf O O O O O Hf O Hf O O O O O O Ce O Ce O O Ce O Ce O O O O Dy Dy O O Ce O O Ce", "tags": "11010011101110000100101101000010011000100000001101111100010111110011101111111111112121212122211211222122222122221212212212121221212111212111122211111111111111111111111", "positions_angstrom": [[7.636, 6.475, 12.607], [5.675, 7.517, 9.735], [6.332, 1.3, 5.45], [8.831, 1.13, 12.925], [5.314, 8.679, 8.657], [4.929, 1.329, 6.304], [6.553, 10.18, 13.021], [7.727, 3.013, 10.512], [3.265, 0.615, 11.417], [9.841, 3.925, 7.177], [6.097, 3.066, 10.587], [6.852, 7.414, 17.126], [1.023, 6.448, 12.76], [1.359, 10.039, 5.697], [8.41, 9.022, 7.644], [3.289, 8.158, 5.877], [5.456, 6.79, 6.673], [8.497, 3.676, 11.754], [3.045, 9.826, 7.89], [9.927, 9.384, 7.215], [4.49, 6.472, 10.23], [8.284, 3.799, 7.639], [2.612, 1.976, 10.722], [5.424, 7.65, 16.387], [10.483, 0.13, 6.342], [9.331, 8.646, 15.643], [7.74, 1.018, 6.224], [6.879, 6.454, 7.368], [4.402, 2.863, 6.384], [0.426, 1.409, 7.212], [0.841, 3.702, 11.802], [3.821, 6.833, 6.656], [3.861, 0.31, 5.613], [4.46, 1.62, 15.147], [0.212, 1.214, 11.082], [8.003, 7.577, 7.039], [0.567, 2.962, 7.603], [3.082, 6.84, 8.134], [1.077, 2.537, 10.733], [7.867, 2.301, 7.211], [8.279, 9.181, 9.236], [9.19, 0.723, 5.471], [6.716, 6.516, 8.987], [3.444, 5.372, 6.03], [4.472, 10.071, 8.663], [1.948, 3.514, 7.029], [9.247, 9.598, 11.468], [4.303, 1.302, 12.517], [2.856, 9.693, 6.259], [8.513, 9.461, 14.494], [8.182, 1.44, 10.388], [3.311, 5.781, 9.284], [6.155, 8.358, 11.011], [9.248, 0.711, 11.379], [8.104, 3.951, 9.23], [0.556, 2.949, 9.221], [3.469, 4.04, 6.979], [4.178, 10.458, 10.21], [7.447, 10.14, 7.006], [6.876, 7.668, 13.39], [7.843, 0.246, 13.876], [4.467, 8.689, 13.135], [4.493, 2.378, 13.727], [0.195, 8.159, 14.989], [3.98, 4.497, 8.484], [5.157, 0.792, 7.837], [2.168, 5.353, 10.246], [10.436, 7.608, 9.888], [5.948, 8.707, 12.561], [7.414, 4.981, 6.943], [9.149, 8.356, 10.413], [8.528, 7.073, 11.351], [5.51, 10.137, 19.04], [8.54, 5.629, 13.608], [6.937, 2.131, 20.252], [1.927, 6.108, 20.109], [3.128, 9.041, 15.417], [6.899, 6.073, 18.087], [3.429, 3.599, 13.431], [7.032, 8.48, 18.443], [5.888, 3.205, 13.454], [-0.033, 8.353, 18.909], [1.881, 10.241, 24.316], [5.517, 8.598, 20.642], [1.879, 3.557, 22.791], [1.846, 4.848, 18.454], [5.378, 8.806, 22.796], [8.916, 9.651, 18.786], [3.629, 7.403, 22.31], [5.368, 3.466, 20.646], [8.88, 10.238, 24.321], [7.128, 9.925, 22.504], [1.878, 2.181, 24.263], [8.678, 8.569, 20.639], [-0.034, 3.714, 14.629], [3.631, 0.892, 23.888], [1.663, 9.548, 18.901], [7.099, 7.167, 20.232], [1.879, 7.432, 24.266], [0.129, 9.925, 22.501], [0.132, 7.404, 22.31], [7.488, 11.048, 19.166], [0.129, 4.675, 22.498], [5.379, 3.558, 22.791], [7.13, 0.891, 23.889], [1.877, 4.99, 24.317], [7.127, 7.405, 22.31], [8.926, 2.906, 20.484], [3.628, 2.154, 22.307], [7.13, 6.141, 23.89], [0.132, 2.153, 22.305], [8.879, 3.557, 22.79], [-0.002, 5.821, 18.408], [5.38, 4.986, 24.32], [2.225, 0.948, 19.56], [3.629, 6.141, 23.892], [7.13, 2.153, 22.306], [3.243, 7.119, 16.478], [0.13, 6.141, 23.889], [8.88, 7.428, 24.264], [0.354, 2.141, 20.107], [3.63, 4.675, 22.503], [1.897, 8.595, 20.65], [8.879, 8.807, 22.795], [6.977, 3.458, 18.7], [3.632, 9.928, 22.5], [8.879, 2.177, 24.259], [2.098, 5.334, 16.548], [1.88, 8.808, 22.794], [3.7, 2.14, 20.16], [0.13, 0.892, 23.887], [5.368, 6.103, 20.331], [3.687, 7.396, 20.12], [1.987, 8.162, 17.507], [5.379, 10.235, 24.325], [9.386, 9.699, 16.882], [8.88, 4.988, 24.318], [1.902, 3.267, 20.741], [5.228, 4.704, 18.778], [3.474, 3.708, 18.833], [0.016, 6.929, 20.21], [5.38, 2.175, 24.258], [7.13, 4.675, 22.501], [5.376, 7.426, 24.266], [8.143, 3.651, 16.312], [5.815, 10.385, 16.952], [3.764, 9.14, 18.954], [1.636, 4.934, 14.183], [-0.13, 10.868, 19.318], [6.147, 2.328, 16.679], [8.71, 5.927, 20.219], [6.405, 5.596, 11.981], [8.502, 3.488, 14.009], [2.299, 10.09, 12.156], [8.888, 4.475, 18.158], [2.974, 6.602, 14.502], [5.238, 4.121, 16.812], [7.346, 1.331, 14.94], [3.843, 6.272, 18.33], [0.128, 5.67, 10.997], [1.944, 8.387, 13.536], [4.982, 1.631, 18.527], [8.206, 7.507, 16.234], [4.868, 4.291, 11.655], [5.321, 0.806, 20.717], [0.412, 3.304, 18.474], [4.953, 9.808, 15.152]]}, "notes_on_the_results": {"known_limit": "Where our DFT code holds a lanthanide's 4f shell in the core, it uses pslibrary's PAW files with an added f projector. That projector was set by agreement with VASP, so a repeat in VASP isn't wholly independent. "}, "run_times": ["melt and quench of 2 cells with the learned potential PET-MAD, 64 runs (167 atoms): 2,269 to 6,037 s each on 4 vCPUs (AMD EPYC, Intel Xeon).", "r²SCAN relaxation in our DFT code, 127 runs (167 atoms): 453 to 4,989 s each on 16 vCPUs (AMD EPYC, Intel Xeon).", "HSE06 single point in our DFT code, 4 runs (167 atoms): 740 to 1,771 s each on 16 vCPUs (Intel Xeon).", "r²SCAN relaxation in our DFT code, with no result as it passed its time limit: 21,604 s on 16 vCPUs (Intel Xeon)."]}